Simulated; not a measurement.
{"material": "Sr₀.₅Pb₀.₅ZrO₃/BiLuO₃ on BiLuO₃(001)", "family": "junctions of perovskite oxides", "design": {"substrate": "BiLuO3", "face": "001", "first": "Sr0.5Pb0.5ZrO3", "second": "BiLuO3"}, "junction": "Sr₀.₅Pb₀.₅ZrO₃/BiLuO₃ on BiLuO₃(001)", "structure": "perovskite", "substrate": "BiLuO₃", "face": "(001)", "method": {"program": "dft", "version": "0.2.0 for most permittivities and relaxations of superlattices", "settings": "PAW at 520 eV. Each layer is relaxed in r²SCAN as a strained bulk crystal. Its band edges are those of a dielectric-dependent hybrid, which is PBE0 with its share of exact exchange set once to the inverse of the layer's electronic permittivity in r²SCAN. r²SCAN adds the shifts from a finer k-mesh and from spin–orbit coupling. The potentials at the atoms of an r²SCAN superlattice line up the two layers, whose middles are held while the interfaces relax, and the barriers are the mean of its two interfaces'."}, "check_against_measurements": {"summary": "The barrier for holes was compared with five measured junctions (Schafranek et al., 2011; Treske et al., 2015; Baniecki et al., 2017; Kim et al., 2019; Hoffmann et al., 2026), which are too few for a verdict. Two of the five are photoemission values that their authors think 0.3 and 0.4 eV too small, and two more junctions were left out since laboratories disagree. Its mean error was 0.58 eV in a value, more than the measured values' mean size of 0.34 eV, and 0.43 eV in a change between two junctions, which beats predicting no change (0.73 eV) only through one of the five. Two barriers calculated as 1.1 eV were measured as 0.16 and 0.30 eV, and one calculated as −0.54 eV as 0.15 eV. HSE06, which hadn't been chosen beforehand, did better on the same five, with 0.37 eV in a value and 0.16 eV in a change. The barrier for electrons did worse than predicting no change, with a mean error of 1.2 eV on six junctions, whose values were derived from valence offsets and gaps, or from tunnelling fits that their authors call underestimates (Kim et al., 2017 and 2019; Cho et al., 2021). Alloys and the gaps are unchecked.", "properties": {"barrier for holes": {"bar": "missed, with too few cases, an error in a change of 0.43 eV, against a bar of 0.35 and 0.73 for predicting no change, and an error in a value of 0.58 eV, against a bar of 0.17", "least_change_taken_as_resolved": "0.75 eV"}}, "failed": {"barrier for electrons": "an error in a change of 0.83 eV, against a bar of 0.13 and 0.27 for predicting no change"}}, "warnings": "An alloy is one small ordered cell, the interfaces are undoped, and the atoms don't vibrate. Whether a layer could be grown, or would relax its strain, separate or take another structure, is untested. Each bulk layer keeps a centre of inversion, so a ferroelectric is calculated unpolarised. The superlattice's free planes can polarise. In five junctions with a titanate, barring their moves in the plane changed the r²SCAN line-up by up to 0.05 eV. Relaxed in the DFT code's r²SCAN, eleven alloys' lattice constants lay from 0.1% below to 0.8% above the interpolated ones, so an alloy's strains can be out by that much. Two B cations in equal amounts are in rock-salt order, whose gap may be far from a random alloy's. The layers share an AO plane at one interface and a BO₂ plane at the other, and the barriers are the mean of the two. Those planes leave no charge even where the cations' valences differ, so any electron gas is left out.", "definitions": "The barrier for electrons is the second layer's conduction edge less the first's, and that for holes is the first's valence edge less the second's. Of the four methods, the last is the result, and the only one that the check against measurements speaks of. The substrate only sets the lattice in the plane. Strain is positive under tension, against a lattice that in an alloy is interpolated linearly between calculated ones.", "barriers_from_the_first_layer_into_the_second_eV": {"r²SCAN": {"electrons": -0.245, "holes": -0.064}, "HSE06": {"electrons": -0.376, "holes": -0.056}, "dielectric-dependent hybrid": {"electrons": -0.393, "holes": -0.109}, "that hybrid with spin–orbit coupling": {"electrons": -0.745, "holes": -0.094}}, "calculated_alignment": "between straddling and staggered, as one barrier is under 0.1 eV", "layers": [{"material": "Sr₀.₅Pb₀.₅ZrO₃", "is_an_ordered_model_of_an_alloy": true, "strains_along_the_cell_vectors_in_the_plane_percent": [0.94, 0.94], "principal_strains_in_the_plane_percent": [0.94, 0.94], "strain_along_the_growth_percent": -0.77, "mean_bonds_A": {"Zr–O": 2.111}, "mean_B_O_B_angles_degrees": {"in the plane": 157.9, "across the plane": 155.4}, "electronic_permittivity_r2scan": 5.02, "share_of_exact_exchange": 0.199, "orbitals_of_the_edges_r2scan": {"valence": {"O 2p": 0.776, "Pb 6s": 0.214, "Pb 6p": 0.006}, "conduction": {"O 2s": 0.008, "O 2p": 0.017, "Zr 4d": 0.907, "Pb 6p": 0.065}}, "gap_eV": {"r²SCAN": 3.513, "HSE06": 4.261, "dielectric-dependent hybrid": 4.58, "that hybrid with spin–orbit coupling": 4.396}, "structure_before_relaxing_A": {"symbols": ["O", "O", "O", "O", "O", "O", "O", "O", "O", "O", "O", "O", "Zr", "Zr", "Zr", "Zr", "Sr", "Pb", "Sr", "Pb"], "cell": [[5.884, 0.0, 0.0], [0.0, 5.884, 0.0], [0.0, 0.0, 8.196683]], "positions": [[1.3239, 1.6181, -0.204928], [4.2659, 1.3239, 0.204928], [1.6181, 4.5601, -0.204928], [4.5601, 4.2659, 0.204928], [0.294184, 0.0, 2.049171], [2.647816, 2.942, 2.049171], [1.3239, 1.6181, 4.30327], [4.2659, 1.3239, 3.893413], [1.6181, 4.5601, 4.30327], [4.5601, 4.2659, 3.893413], [-0.294184, 0.0, 6.147512], [3.236184, 2.942, 6.147512], [0.0, 0.0, 0.0], [2.942, 2.942, 0.0], [0.0, 0.0, 4.098341], [2.942, 2.942, 4.098341], [2.942, 0.0, 2.049171], [0.0, 2.942, 2.049171], [2.942, 0.0, 6.147512], [0.0, 2.942, 6.147512]]}, "structure_after_relaxing_A": {"symbols": ["O", "O", "O", "O", "O", "O", "O", "O", "O", "O", "O", "O", "Zr", "Zr", "Zr", "Zr", "Sr", "Pb", "Sr", "Pb"], "cell": [[5.884, 0.0, 0.0], [0.0, 5.884, 0.0], [0.0, 0.0, 8.179708]], "positions": [[1.332721, 1.611099, 7.818418], [4.22969, 1.290154, 0.30539], [1.65431, 4.593846, 7.874319], [4.551279, 4.272901, 0.36129], [0.450185, 0.058779, 2.044927], [2.511059, 3.019099, 2.044927], [1.332721, 1.611099, 4.451144], [4.22969, 1.290154, 3.784465], [1.65431, 4.593846, 4.395244], [4.551279, 4.272901, 3.728564], [5.433815, -0.058779, 6.134781], [3.372941, 2.864901, 6.134781], [-0.0, 0.0, -0.0], [2.942, 2.942, -0.0], [-0.0, 0.0, 4.089854], [2.942, 2.942, 4.089854], [2.970455, -0.143872, 2.044927], [-0.091343, 2.876422, 2.044927], [2.913545, 0.143872, 6.134781], [0.091343, 3.007578, 6.134781]]}}, {"material": "BiLuO₃", "is_an_ordered_model_of_an_alloy": false, "strains_along_the_cell_vectors_in_the_plane_percent": [0.0, 0.0], "principal_strains_in_the_plane_percent": [0.0, 0.0], "strain_along_the_growth_percent": -0.39, "mean_bonds_A": {"Lu–O": 2.231}, "mean_B_O_B_angles_degrees": {"in the plane": 138.1, "across the plane": 135.5}, "electronic_permittivity_r2scan": 5.44, "share_of_exact_exchange": 0.184, "orbitals_of_the_edges_r2scan": {"valence": {"O 2p": 0.77, "Lu 4f": 0.031, "Bi 6s": 0.181, "Bi 6p": 0.014}, "conduction": {"O 2s": 0.154, "O 2p": 0.152, "Lu 5s": 0.006, "Lu 6s": 0.025, "Lu 5d": 0.136, "Bi 6p": 0.526}}, "gap_eV": {"r²SCAN": 3.204, "HSE06": 3.828, "dielectric-dependent hybrid": 4.078, "that hybrid with spin–orbit coupling": 3.557}, "structure_before_relaxing_A": {"symbols": ["O", "O", "O", "O", "O", "O", "O", "O", "O", "O", "O", "O", "Lu", "Lu", "Lu", "Lu", "Bi", "Bi", "Bi", "Bi"], "cell": [[5.884, 0.0, 0.0], [0.0, 5.884, 0.0], [0.0, 0.0, 8.321]], "positions": [[1.3239, 1.6181, -0.208031], [4.2659, 1.3239, 0.208031], [1.6181, 4.5601, -0.208031], [4.5601, 4.2659, 0.208031], [0.294192, 0.0, 2.08025], [2.647808, 2.942, 2.08025], [1.3239, 1.6181, 4.368531], [4.2659, 1.3239, 3.952469], [1.6181, 4.5601, 4.368531], [4.5601, 4.2659, 3.952469], [-0.294192, 0.0, 6.24075], [3.236192, 2.942, 6.24075], [0.0, 0.0, 0.0], [2.942, 2.942, 0.0], [0.0, 0.0, 4.1605], [2.942, 2.942, 4.1605], [2.942, 0.0, 2.08025], [0.0, 2.942, 2.08025], [2.942, 0.0, 6.24075], [0.0, 2.942, 6.24075]]}, "structure_after_relaxing_A": {"symbols": ["O", "O", "O", "O", "O", "O", "O", "O", "O", "O", "O", "O", "Lu", "Lu", "Lu", "Lu", "Bi", "Bi", "Bi", "Bi"], "cell": [[5.884, 0.0, 0.0], [0.0, 5.884, 0.0], [0.0, 0.0, 8.288197]], "positions": [[1.035536, 1.873154, 7.754596], [3.977536, 1.068846, 0.533601], [1.906464, 4.815154, 7.754596], [4.848464, 4.010846, 0.533601], [0.813407, 0.237517, 2.072049], [2.128593, 3.179517, 2.072049], [1.035536, 1.873154, 4.6777], [3.977536, 1.068846, 3.610497], [1.906464, 4.815154, 4.6777], [4.848464, 4.010846, 3.610497], [5.070593, -0.237517, 6.216148], [3.755407, 2.704483, 6.216148], [0.0, 0.0, -0.0], [2.942, 2.942, -0.0], [-0.0, 0.0, 4.144099], [2.942, 2.942, 4.144099], [2.991926, -0.191477, 2.072049], [-0.049926, 2.750523, 2.072049], [2.892074, 0.191477, 6.216148], [0.049926, 3.133477, 6.216148]]}}], "superlattice": {"thicknesses_A": {"BiLuO₃": 22.8, "Sr₀.₅Pb₀.₅ZrO₃": 26.6}, "atoms_held": [1, 3, 6, 8, 11, 14, 17, 20, 23, 26, 29, 31, 34, 36, 39, 42, 45, 48, 51, 53, 56, 59, 63, 66, 70, 73, 76, 79, 82, 85, 89, 92, 95, 98, 102, 105, 108, 111, 115, 118], "structure_before_relaxing_A": {"symbols": ["O", "O", "O", "O", "O", "O", "O", "O", "O", "O", "O", "O", "O", "O", "O", "O", "O", "O", "O", "O", "O", "O", "O", "O", "O", "O", "O", "O", "O", "O", "O", "O", "O", "Lu", "Lu", "Lu", "Lu", "Lu", "Lu", "Lu", "Lu", "Lu", "Lu", "Lu", "Bi", "Bi", "Bi", "Bi", "Bi", "Bi", "Bi", "Bi", "Bi", "Bi", "Bi", "O", "O", "O", "O", "O", "O", "O", "O", "O", "O", "O", "O", "O", "O", "O", "O", "O", "O", "O", "O", "O", "O", "O", "O", "O", "O", "O", "O", "O", "O", "O", "O", "O", "O", "O", "O", "O", "O", "O", "Zr", "Zr", "Zr", "Zr", "Zr", "Zr", "Zr", "Zr", "Zr", "Zr", "Zr", "Zr", "Zr", "Sr", "Sr", "Sr", "Pb", "Pb", "Pb", "Sr", "Sr", "Sr", "Sr", "Pb", "Pb", "Pb"], "cell": [[5.884, 0.0, 0.0], [0.0, 5.884, 0.0], [0.0, 0.0, 49.376593]], "positions": [[1.035536, 1.873154, 48.842992], [1.035536, 1.873154, 7.754596], [1.035536, 1.873154, 16.042793], [3.977536, 1.068846, 8.821798], [3.977536, 1.068846, 17.109995], [1.906464, 4.815154, 48.842992], [1.906464, 4.815154, 7.754596], [1.906464, 4.815154, 16.042793], [4.848464, 4.010846, 8.821798], [4.848464, 4.010846, 17.109995], [0.813407, 0.237517, 2.072049], [0.813407, 0.237517, 10.360246], [0.813407, 0.237517, 18.648443], [2.128593, 3.179517, 2.072049], [2.128593, 3.179517, 10.360246], [2.128593, 3.179517, 18.648443], [1.035536, 1.873154, 4.6777], [1.035536, 1.873154, 12.965897], [1.035536, 1.873154, 21.254094], [3.977536, 1.068846, 3.610497], [3.977536, 1.068846, 11.898694], [3.977536, 1.068846, 20.186891], [1.906464, 4.815154, 4.6777], [1.906464, 4.815154, 12.965897], [1.906464, 4.815154, 21.254094], [4.848464, 4.010846, 3.610497], [4.848464, 4.010846, 11.898694], [4.848464, 4.010846, 20.186891], [5.070593, 5.646483, 6.216148], [5.070593, 5.646483, 14.504345], [3.755407, 2.704483, 6.216148], [3.755407, 2.704483, 14.504345], [3.755407, 2.704483, 22.792542], [0.0, 0.0, -0.0], [0.0, 0.0, 8.288197], [0.0, 0.0, 16.576394], [2.942, 2.942, 8.288197], [2.942, 2.942, 16.576394], [0.0, 0.0, 4.144099], [0.0, 0.0, 12.432296], [0.0, 0.0, 20.720493], [2.942, 2.942, 4.144099], [2.942, 2.942, 12.432296], [2.942, 2.942, 20.720493], [2.991926, 5.692523, 2.072049], [2.991926, 5.692523, 10.360246], [2.991926, 5.692523, 18.648443], [5.834074, 2.750523, 2.072049], [5.834074, 2.750523, 10.360246], [5.834074, 2.750523, 18.648443], [2.892074, 0.191477, 6.216148], [2.892074, 0.191477, 14.504345], [0.049926, 3.133477, 6.216148], [0.049926, 3.133477, 14.504345], [0.049926, 3.133477, 22.792542], [1.332721, 1.611099, 24.476179], [1.332721, 1.611099, 32.655887], [1.332721, 1.611099, 40.835595], [4.22969, 1.290154, 25.142859], [4.22969, 1.290154, 33.322567], [4.22969, 1.290154, 41.502275], [4.22969, 1.290154, 0.30539], [1.65431, 4.593846, 24.53208], [1.65431, 4.593846, 32.711788], [1.65431, 4.593846, 40.891496], [4.551279, 4.272901, 25.198759], [4.551279, 4.272901, 33.378467], [4.551279, 4.272901, 41.558175], [4.551279, 4.272901, 0.36129], [0.450185, 0.058779, 26.882396], [0.450185, 0.058779, 35.062104], [0.450185, 0.058779, 43.241812], [2.511059, 3.019099, 26.882396], [2.511059, 3.019099, 35.062104], [2.511059, 3.019099, 43.241812], [1.332721, 1.611099, 29.288613], [1.332721, 1.611099, 37.468321], [1.332721, 1.611099, 45.648029], [4.22969, 1.290154, 28.621934], [4.22969, 1.290154, 36.801642], [4.22969, 1.290154, 44.98135], [1.65431, 4.593846, 29.232713], [1.65431, 4.593846, 37.412421], [1.65431, 4.593846, 45.592129], [4.551279, 4.272901, 28.566033], [4.551279, 4.272901, 36.745741], [4.551279, 4.272901, 44.925449], [5.433815, 5.825221, 22.792542], [5.433815, 5.825221, 30.97225], [5.433815, 5.825221, 39.151958], [5.433815, 5.825221, 47.331666], [3.372941, 2.864901, 30.97225], [3.372941, 2.864901, 39.151958], [3.372941, 2.864901, 47.331666], [0.0, 0.0, 24.837469], [0.0, 0.0, 33.017177], [0.0, 0.0, 41.196885], [2.942, 2.942, 24.837469], [2.942, 2.942, 33.017177], [2.942, 2.942, 41.196885], [2.942, 2.942, -0.0], [0.0, 0.0, 28.927323], [0.0, 0.0, 37.107031], [0.0, 0.0, 45.286739], [2.942, 2.942, 28.927323], [2.942, 2.942, 37.107031], [2.942, 2.942, 45.286739], [2.970455, 5.740128, 26.882396], [2.970455, 5.740128, 35.062104], [2.970455, 5.740128, 43.241812], [5.792657, 2.876422, 26.882396], [5.792657, 2.876422, 35.062104], [5.792657, 2.876422, 43.241812], [2.913545, 0.143872, 22.792542], [2.913545, 0.143872, 30.97225], [2.913545, 0.143872, 39.151958], [2.913545, 0.143872, 47.331666], [0.091343, 3.007578, 30.97225], [0.091343, 3.007578, 39.151958], [0.091343, 3.007578, 47.331666]]}, "structure_after_relaxing_A": {"symbols": ["O", "O", "O", "O", "O", "O", "O", "O", "O", "O", "O", "O", "O", "O", "O", "O", "O", "O", "O", "O", "O", "O", "O", "O", "O", "O", "O", "O", "O", "O", "O", "O", "O", "Lu", "Lu", "Lu", "Lu", "Lu", "Lu", "Lu", "Lu", "Lu", "Lu", "Lu", "Bi", "Bi", "Bi", "Bi", "Bi", "Bi", "Bi", "Bi", "Bi", "Bi", "Bi", "O", "O", "O", "O", "O", "O", "O", "O", "O", "O", "O", "O", "O", "O", "O", "O", "O", "O", "O", "O", "O", "O", "O", "O", "O", "O", "O", "O", "O", "O", "O", "O", "O", "O", "O", "O", "O", "O", "O", "Zr", "Zr", "Zr", "Zr", "Zr", "Zr", "Zr", "Zr", "Zr", "Zr", "Zr", "Zr", "Zr", "Sr", "Sr", "Sr", "Pb", "Pb", "Pb", "Sr", "Sr", "Sr", "Sr", "Pb", "Pb", "Pb"], "cell": [[5.884, 0.0, 0.0], [0.0, 5.884, 0.0], [0.0, 0.0, 49.376593]], "positions": [[1.20686, 1.796145, 49.079028], [1.035536, 1.873154, 7.754596], [1.040052, 1.870624, 16.03756], [3.977536, 1.068846, 8.821798], [3.972696, 1.071587, 17.123382], [1.938589, 4.752453, 49.111862], [1.906464, 4.815154, 7.754596], [1.907658, 4.818283, 16.045321], [4.848464, 4.010846, 8.821798], [4.852439, 4.013821, 17.133032], [0.786984, 0.244627, 2.109586], [0.813407, 0.237517, 10.360246], [0.811634, 0.231445, 18.643507], [2.189248, 3.130585, 2.070387], [2.128593, 3.179517, 10.360246], [2.11425, 3.195486, 18.630285], [1.046385, 1.86279, 4.665349], [1.035536, 1.873154, 12.965897], [1.095381, 1.794637, 21.248012], [4.039628, 1.09539, 3.559517], [3.977536, 1.068846, 11.898694], [3.872494, 0.982083, 20.276184], [1.923848, 4.80593, 4.680788], [1.906464, 4.815154, 12.965897], [1.576747, 4.56239, 21.355313], [4.872527, 3.983599, 3.621341], [4.848464, 4.010846, 11.898694], [4.824711, 3.981765, 20.251465], [5.062463, 5.639131, 6.22506], [5.070593, 5.646483, 14.504345], [3.76527, 2.69357, 6.221554], [3.755407, 2.704483, 14.504345], [3.490882, 2.785894, 22.827569], [0.054178, -0.088134, 0.02571], [0.0, 0.0, 8.288197], [0.000477, 0.005842, 16.577941], [2.942, 2.942, 8.288197], [2.942049, 2.943932, 16.574763], [-0.003654, -0.023558, 4.157083], [0.0, 0.0, 12.432296], [-0.031541, 0.046205, 20.724125], [2.967433, 2.936849, 4.143969], [2.942, 2.942, 12.432296], [2.916028, 2.920634, 20.738362], [2.97806, 5.715812, 2.007515], [2.991926, 5.692523, 10.360246], [2.979269, 5.690724, 18.630418], [5.829387, 2.687847, 2.075515], [5.834074, 2.750523, 10.360246], [5.845071, 2.778738, 18.68309], [2.886308, 0.185971, 6.218838], [2.892074, 0.191477, 14.504345], [0.056439, 3.123566, 6.200151], [0.049926, 3.133477, 14.504345], [0.212018, 3.342359, 22.688297], [1.322147, 1.563091, 24.467715], [1.332721, 1.611099, 32.655887], [1.340375, 1.622475, 40.835669], [4.165952, 1.247441, 25.170551], [4.22969, 1.290154, 33.322567], [4.27835, 1.35884, 41.525004], [4.014467, 1.154905, 0.50245], [1.515056, 4.465555, 24.409815], [1.65431, 4.593846, 32.711788], [1.640473, 4.6076, 40.897735], [4.46445, 4.307344, 25.229937], [4.551279, 4.272901, 33.378467], [4.493079, 4.351423, 41.537679], [4.724458, 4.006948, 0.533738], [0.426938, -0.199467, 26.867762], [0.450185, 0.058779, 35.062104], [0.446474, 0.194159, 43.237574], [2.519521, 3.059053, 26.884513], [2.511059, 3.019099, 35.062104], [2.521829, 2.996615, 43.24307], [1.356364, 1.558096, 29.255158], [1.332721, 1.611099, 37.468321], [1.388836, 1.599594, 45.60209], [4.197969, 1.246955, 28.669292], [4.22969, 1.290154, 36.801642], [4.324329, 1.421396, 44.924655], [1.60526, 4.539366, 29.265591], [1.65431, 4.593846, 37.412421], [1.657683, 4.623616, 45.554604], [4.534435, 4.269199, 28.601135], [4.551279, 4.272901, 36.745741], [4.455308, 4.405097, 44.985379], [5.302231, 5.62462, 22.837011], [5.435736, 5.74178, 30.971342], [5.433815, 5.825221, 39.151958], [5.444455, 6.130354, 47.302333], [3.370237, 2.877259, 30.975648], [3.372941, 2.864901, 39.151958], [3.333188, 2.787283, 47.374832], [-0.068534, 0.09332, 24.824428], [0.0, 0.0, 33.017177], [-0.004895, -0.021658, 41.183508], [2.968428, 2.935793, 24.813727], [2.942, 2.942, 33.017177], [2.943512, 2.96823, 41.199021], [2.883385, 2.95794, 0.019429], [-0.014746, 0.052259, 28.937951], [0.0, 0.0, 37.107031], [0.009925, -0.058888, 45.282185], [2.941371, 2.934387, 28.924231], [2.942, 2.942, 37.107031], [2.935908, 2.973893, 45.274161], [2.959912, 5.744709, 26.924152], [2.970455, 5.740128, 35.062104], [2.973394, 5.794596, 43.244658], [5.849639, 3.193597, 26.866051], [5.792657, 2.876422, 35.062104], [5.795738, 2.674517, 43.235269], [2.85773, 0.2059, 22.833136], [2.908488, 0.142031, 30.967183], [2.913545, 0.143872, 39.151958], [2.933291, 0.174608, 47.268926], [0.084427, 3.121658, 30.957209], [0.091343, 3.007578, 39.151958], [0.013033, 2.692877, 47.28479]]}}, "run_times": ["r²SCAN relaxation of a strained layer in the DFT code, 4 runs (20 atoms): 40 to 72 s each on 16 vCPUs (AMD EPYC).", "r²SCAN bands and permittivity of a strained layer in the DFT code, 2 runs (20 atoms): 142 to 175 s each on 16 vCPUs (Intel Xeon).", "r²SCAN, HSE06, dielectric-dependent hybrid and spin–orbit levels of a strained layer in the DFT code, 2 runs (20 atoms): 152 to 277 s each on 16 vCPUs (AMD EPYC, Intel Xeon).", "r²SCAN relaxation of the superlattice (120 atoms): 644 s on 16 vCPUs (Intel Xeon)."]}